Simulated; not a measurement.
{"formula": "C5H8Cl3MnNO", "space_group": "P2_1/c", "property": "magnetic ground state among collinear orders", "method": {"name": "r²SCAN+rVV10", "program": "dft", "known_error": "On insulators without a U in our tests, it told rightly whether a magnet has a net moment or is an antiferromagnet in 124 of 135, missed measured ordered moments by 0.4 μB on average, and gave an order to 9 of 22 that really have none. Its competing phases and elements may have used any of our builds. Put on one zero, their energies agreed within 0.13 meV per atom in nine of ten, but about one magnetic run in fifty ended in another state."}, "notes": ["The moments are spins alone, and a site's is that within a sphere whose radius is about 0.4 of its atom's shortest bond.", "Without a U, the gap in r²SCAN+rVV10 of a compound with moments on an open d shell can be several times too narrow."], "caution": "Some of these results are doubtful; see the notes after them.", "structure": {"cell": {"a": 11.283, "b": 7.145, "c": 14.076, "beta": 126.12}, "sites": [["N", "4e", 0.1485, 0.1325, 0.2549], ["H", "4e", -0.0012, 0.6314, 0.426], ["H", "4e", 0.0896, 0.1333, 0.4593], ["H", "4e", 0.1706, 0.636, 0.2222], ["H", "4e", 0.2165, 0.636, 0.4195], ["H", "4e", 0.233, 0.1303, 0.2464], ["H", "4e", 0.2934, 0.1311, 0.4366], ["H", "4e", 0.4244, 0.0001, 0.8702], ["H", "4e", 0.4835, 0.1955, 0.9306], ["Mn", "4e", 0.4998, 0.6609, 0.7602], ["C", "4e", 0.0113, 0.1325, 0.1553], ["C", "4e", 0.0641, 0.1338, 0.3723], ["C", "4e", 0.0795, 0.6342, 0.2288], ["C", "4e", 0.1064, 0.6338, 0.3389], ["C", "4e", 0.1787, 0.133, 0.3624], ["O", "4e", 0.4262, 0.1332, 0.8539], ["Cl", "4e", 0.3032, 0.0872, 0.1304], ["Cl", "4e", 0.3207, 0.5962, 0.1229], ["Cl", "4e", 0.4274, 0.6968, 0.8946]], "relaxed_in": "r²SCAN+rVV10", "starting_structure": "a measured one from the Crystallography Open Database"}, "values": {"magnetic_order": "antiferromagnetic", "kind_of_order_is_decided_in_this_method": true, "net_moment_μB_per_formula_unit": 0.0, "site_moments_μB": {"Mn": [4.23, -4.23]}, "list_of_orders": [{"order": "spins opposed in all of the Mn–Mn pairs at 3.59 Å, none at 7.13 Å, half at 7.16 Å and none at 9.21 Å", "energy_meV_per_magnetic_atom": -4.7}, {"order": "the ground state's order (spins opposed in all of the Mn–Mn pairs at 3.59 Å, none at 7.13 Å, half at 7.16 Å and all at 9.21 Å)", "energy_meV_per_magnetic_atom": -4.7}, {"order": "spins opposed in all of the Mn–Mn pairs at 3.59 Å, all at 7.13 Å, none at 7.16 Å and all at 9.21 Å", "energy_meV_per_magnetic_atom": -4.4}, {"order": "spins opposed in all of the Mn–Mn pairs at 3.59 Å, all at 7.13 Å, none at 7.16 Å and none at 9.21 Å", "energy_meV_per_magnetic_atom": -4.4}, {"order": "parallel spins", "energy_meV_per_magnetic_atom": 0}]}, "ground_state": {"method": "r²SCAN+rVV10", "program": "dft", "energy_above_hull_meV_per_atom": 130}, "notes_on_the_results": {"notes": ["By their coarse meshes of k-points, the list's energies can be several meV off.", "Spins are opposed in all of the Mn–Mn pairs at 3.58 Å. The spins form (010) layers 1.3 to 2.3 Å apart, two up and two down.", "This is the lowest state found from 13 collinear starts. The list's distances and energies, per Mn, are from rougher runs with fewer k-points, on the structure relaxed from parallel spins. With the two compared states relaxed and with the full k-points, this state lies 4.8 meV per Mn below parallel spins. The list leaves out further states, from −3.2 up."]}}